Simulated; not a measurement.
{"formula": "HgAsBr", "space_group": "P2_1/m", "property": "orbital make-up of the electronic states", "method": {"name": "r²SCAN+rVV10, with Löwdin's projections of the states", "program": "our DFT code", "known_error": "In our tests on 61 crystals, our DFT code and VASP agreed within 0.05 eV on a centre and 1 point on a share nine times in ten, but another choice of orbitals often changes a share by 10 to 60% of itself, and typically moves a centre by 0.1 eV, or by 0.3 for an early metal's d and 0.7 for a metal's p."}, "notes": ["Our DFT code projects the states on free atoms' orbitals, made orthogonal by Löwdin's method, and our own script averages over energy, so counts and shares are approximate.", "A shell's centre is the mean energy of the middle 80% of its filled states, over all its element's atoms, and its marks are the means around their 10% and 90% points. Its count includes its share of the bonds, so a formally empty shell has one too.", "Energies are from the valence-band top, and states are counted down to −17 eV. A shell may have gaps between its marks, so its centre is a mean and needn't be a level. Weight in a distant band can pull a mark far out, and the centre too.", "The shares of the highest filled and the lowest empty state are means over any states that are degenerate with them. Those within 0.3 eV can differ, since a flatter band nearby can outweigh that state.", "These states are calculated without spin–orbit coupling, which would split Br 4p and Hg 5d.", "The remaining notes are on the crystal's structure and ground state.", "The gap in r²SCAN+rVV10 is typically 20 to 30% too narrow, by our tests."], "caution": "Some of these results are doubtful; see the notes after them.", "values": {"filled_shells": {"Hg 5d": {"electrons_per_atom": 9.9, "centre_eV": -6.64, "lower_mark_eV": -7.0, "upper_mark_eV": -5.8}, "As 4s": {"electrons_per_atom": 1.8, "centre_eV": -10.16, "lower_mark_eV": -13.0, "upper_mark_eV": -4.1}, "As 4p": {"electrons_per_atom": 3.3, "centre_eV": -2.69, "lower_mark_eV": null, "upper_mark_eV": -0.8}, "Br 4p": {"electrons_per_atom": 5.6, "centre_eV": -2.82, "lower_mark_eV": -5.4, "upper_mark_eV": -1.4}}, "shares_within_0.3_eV_of_the_valence_band_top_percent": {"As 4p": 56, "Br 4p": 19, "As 4s": 9, "Hg 5d": 1, "the rest": 14}, "shares_within_0.3_eV_of_the_conduction_band_bottom_percent": {"As 4p": 34, "Br 4p": 11, "As 4s": 7, "Hg 5d": 2, "the rest": 46}, "shares_of_the_highest_filled_state_percent": {"As 4p": 56, "Br 4p": 20, "As 4s": 9, "Hg 5d": 1, "the rest": 14}, "shares_of_the_lowest_empty_state_percent": {"As 4p": 35, "As 4s": 8, "Br 4p": 8, "Hg 5d": 2, "the rest": 47}}, "structure": {"cell": {"a": 6.418, "b": 3.667, "c": 7.798, "beta": 101.4}, "sites": [["Hg", "2e", 0.2128, 0.25, 0.3376], ["As", "2e", 0.1335, 0.25, 0.0079], ["Br", "2e", 0.7222, 0.25, 0.3912]], "relaxed_in": "r²SCAN+rVV10", "starting_structure": "a calculated one from the Alexandria database"}, "ground_state": {"method": "r²SCAN+rVV10", "program": "our DFT code", "energy_above_hull_meV_per_atom": 60, "magnetic_order": "none"}, "notes_on_the_results": {"notes": ["Part of As 4p lies far down, among the s bands, which pull its lower mark down to −7.7 eV, so that isn't given as a value.", "The rest of the states lies in shells that aren't named, such as most elements' outer s, or in no orbital, as between the atoms. At the conduction-band bottom it is so large that the named shells are a poor description. Most metals' empty p shells aren't projected on, so their neighbours' counts and shares take in part of that weight."]}, "run_times": {"this_property": ["Our DFT code, r²SCAN+rVV10 single point with density of states (6 atoms, 112 k-points, 1,080-point k-mesh for the density of states): 21 s on 16 vCPUs (Intel Xeon)."]}}